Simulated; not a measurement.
{"material": "amorphous Ta₈₄W₁₆ oxide", "nominal_atomic_percent": {"O": 72.07, "Ta": 23.46, "W": 4.47}, "how_its_cells_were_made": "The learned potential PET-MAD-S 1.6 cooled 6 melts of about 102 atoms (starting temperature 4000 to 4400 K) at 88 to 98 K/ps, with its pressure corrected to DFT's, to 45% of their starting temperature, and then to 300 K in a few ps. VASP, in r²SCAN+rVV10 without spin, then relaxed each glass's atoms and volume at 0 K. Springs kept the hot anions from pairing. So fast a quench leaves more disorder than a real glass has, and the composition may really crystallise or unmix.", "cell": "Number 5 of 6. One cell's values scatter about the glass's.", "atoms_in_the_cell": {"O": 75, "Ta": 24, "W": 5}, "structure": {"method": "A learned potential's quench, last relaxed in r²SCAN+rVV10 by our DFT code.", "cubic_cell_side_angstrom": 11.661, "positions_angstrom": {"O": [[10.24, 8.78, 2.25], [10.79, 2.39, 5.2], [11.5, 9.78, 8.29], [3.72, 1.58, 6.88], [8.79, 9.31, 10.54], [8.99, 10.18, 4.9], [7.6, 8.82, 1.59], [4.01, 4.96, 0.14], [1.25, 1.06, 7.64], [4.55, 11.48, 9.19], [10.4, 5.02, 10.19], [3.07, 10.68, 7.0], [7.61, 4.07, 10.94], [6.0, 0.64, 11.29], [1.52, 3.25, 6.3], [8.13, 1.77, 0.64], [3.52, 10.05, 4.0], [8.89, 11.17, 2.36], [2.94, 6.15, 2.94], [0.64, 3.98, 8.5], [3.12, 7.93, 5.22], [3.56, 4.49, 6.36], [3.28, 0.2, 11.58], [8.7, 7.58, 4.13], [8.24, 1.13, 4.61], [1.03, 10.05, 11.57], [11.23, 5.73, 1.7], [10.12, 2.57, 8.97], [1.41, 3.82, 10.89], [6.36, 0.97, 2.76], [8.64, 4.99, 5.6], [0.87, 3.31, 2.52], [5.98, 6.92, 0.3], [4.72, 7.98, 2.61], [3.06, 2.58, 0.77], [0.5, 7.64, 0.33], [1.16, 0.76, 1.61], [3.1, 7.34, 0.49], [5.59, 11.59, 5.13], [10.45, 7.48, 8.97], [0.24, 1.23, 10.37], [3.11, 4.69, 9.04], [1.53, 7.84, 9.27], [1.42, 6.26, 7.23], [8.46, 9.18, 7.55], [11.41, 6.94, 3.97], [5.91, 2.96, 1.18], [9.72, 0.01, 9.27], [3.52, 9.43, 10.73], [7.52, 1.86, 9.48], [10.38, 4.6, 4.07], [1.0, 11.33, 5.23], [1.57, 8.57, 2.77], [3.66, 3.35, 3.35], [8.77, 6.81, 0.04], [9.75, 2.37, 2.93], [5.5, 5.21, 2.63], [6.8, 10.02, 3.76], [10.66, 0.67, 7.06], [5.06, 10.42, 1.47], [7.69, 0.1, 7.18], [10.55, 3.35, 0.33], [2.06, 1.8, 4.5], [6.2, 9.46, 10.75], [2.98, 2.0, 9.48], [5.38, 2.81, 4.95], [5.17, 3.01, 10.35], [10.6, 7.03, 6.53], [8.61, 2.61, 6.69], [8.91, 4.64, 1.76], [7.51, 3.33, 3.6], [0.99, 8.78, 6.24], [3.76, 0.77, 2.84], [1.83, 11.24, 9.37], [7.49, 7.29, 9.45]], "Ta": [[11.33, 3.39, 10.16], [1.97, 8.38, 11.01], [8.25, 1.22, 2.43], [8.82, 1.37, 8.18], [1.47, 0.17, 11.5], [7.48, 11.3, 5.4], [2.27, 9.99, 5.54], [0.58, 1.51, 5.88], [5.06, 11.16, 3.28], [2.34, 2.07, 2.45], [3.59, 2.85, 5.4], [11.61, 7.57, 2.16], [3.27, 3.56, 10.79], [11.51, 11.62, 8.66], [7.39, 8.18, 11.56], [4.88, 10.69, 11.27], [9.87, 6.37, 4.96], [9.06, 4.98, 11.62], [9.0, 3.22, 4.94], [8.58, 9.34, 3.23], [0.27, 7.91, 7.76], [10.77, 3.95, 2.24], [4.55, 6.34, 1.31], [5.7, 3.39, 2.99]], "W": [[3.17, 0.56, 8.4], [2.05, 4.64, 7.58], [6.67, 2.33, 11.1], [8.84, 8.34, 9.01], [3.13, 7.83, 3.45]]}}, "density": {"method": "The volume that VASP's r²SCAN+rVV10 gave after the learned potential's quench.", "known_error": "It was 4% from the measured density (root mean square) in 45 oxide glasses and dense films.", "g_per_cm3": 6.77}, "thermal_conductivity": {"method": "Calculated by the harmonic theory of Allen and Feldman, in r²SCAN+rVV10 without spin, by our plane-wave PAW DFT code. That relaxed the cell's atoms again at its volume, to 0.003 eV/Å, and found its force constants by perturbation theory, at 500 eV and Γ. They were interpolated to 4×4×4 wavevectors, with the long-ranged forces of the Born charges. A mode's diffusivity sums its couplings to the others by the heat flux, and we gave that sum's delta function a Gaussian's standard deviation of 1 meV, which is four spacings of the lower half of the modes. The modes have Bose–Einstein statistics, and the structure is frozen at every temperature. Anharmonicity, the long free paths of sound waves, any electrons' heat and a film's interfaces are left out.", "known_error": "It usually reads low, and it failed its check on films. For about 55 bulk oxide glasses at room temperature, it gave a median 0.8 of the measured value, and 0.65 to 1.1 for eight in ten. About a quarter of those were measured as diffusivities, which we multiplied by our own heat capacities. For 19 oxide and nitride films the median was 0.8 too, but that range was 0.5 to 1.6, and it predicted the changes between one laboratory's films no better than assuming none. In–Zn and In–Ga–Zn oxides read 0.45 to 0.75, and no oxide of Hf or Zr could be checked. Other temperatures are nearly unchecked, and the cold values can be much lower still, as Si₃N₄'s was at 100 K.", "at_300_k_w_per_m_k": 0.605, "along_x_y_and_z_at_300_k_w_per_m_k": [0.56, 0.604, 0.651], "by_temperature_w_per_m_k": {"100 K": 0.326, "150 K": 0.435, "200 K": 0.51, "250 K": 0.564, "300 K": 0.605, "400 K": 0.659, "500 K": 0.691, "600 K": 0.711}}, "dielectric_response": {"method": "Perturbation theory in r²SCAN+rVV10 by our DFT code, on a shifted 2×2×2 mesh, with the ions' part from the harmonic modes at Γ. One soft mode can dominate that part in a cell.", "known_error": "These weren't themselves checked against measurements. In 356 oxide cells both constants were a median 2% above those of a method in VASP, whose static constant erred by about 25% against measured oxides. That one was 1.6 to 1.8 times too high for five of nine films with much La or Zr, and only 0.4 to 0.6 of the four highest measured constants, those of Nb₂O₅, SrTa₂O₆, LaLuO₃ and a bismuth borate.", "electronic_dielectric_constant": 4.06, "static_dielectric_constant": 21.9, "mean_born_charges_e": {"O": -2.45, "Ta": 6.45, "W": 5.89}}, "run_times": ["r²SCAN+rVV10 relaxation, perturbation theory with a field and Allen–Feldman sums in our DFT code (104 atoms): 715 s on 16 vCPUs (AMD EPYC)."]}